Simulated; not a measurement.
{"formula": "Ag2GeSiSe4", "space_group": "Pmn2_1", "property": "relaxed structure and formation energy", "method": {"name": "r²SCAN+rVV10", "program": "dft"}, "notes": ["A learned potential took the relaxation's first steps, and DFT finished it. No distortion of lower symmetry was looked for, except any that an order of spins or orbitals brings, so the crystal may be unstable against one.", "The hull is built from a list of measured and predicted phases of these elements, in the same method. Most of those were relaxed by a learned potential and then loosely by DFT, which in a few left the potential's cell as it was.", "In our tests the cohesive energies of 22 transition metals missed by 0.4 eV per atom on average, and a compound carries its elements' errors in proportion.", "A label such as Se1 counts that element's sites, in the structure's order.", "Our list of phases has no other structure of this formula, so none was compared.", "r²SCAN+rVV10 puts Cu's and Ag's filled d levels too high, so such a compound's gap is typically 0.6 to 1.1 eV too narrow, and can close."], "values": {"formation_energy_eV_per_atom": -0.256, "energy_above_hull_meV_per_atom": 54, "cohesive_energy_eV_per_atom": 3.51, "band_gap_eV": 1.49, "gap_is_direct": false, "least_direct_gap_eV": 1.68, "density_g_per_cm3": 5.35, "volume_Å3_per_atom": 24.54, "magnetic_order": "none", "dimensions_of_bonding": 3, "is_polar": true, "nearest_neighbours_Å": {"Si–Se": 2.26, "Ge–Se": 2.52, "Ag–Se": 2.62}, "neighbours": {"Ag": "4 Se at 2.62 to 2.72 Å [AgSe₄ tetrahedron, angles 98 to 121°]", "Ge": "4 Se (1 at 2.52, 1 at 2.59 and 2 at 2.76 Å) [GeSe₄, with angles of 97, 99, 101 and 150°]", "Si": "4 Se (2 at 2.26, 1 at 2.30 and 1 at 2.33 Å) [SiSe₄ tetrahedron, angles 105 to 117°]", "Se1": "1 Si at 2.30 Å, 1 Ge at 2.59 Å and 2 Ag at 2.64 Å", "Se2": "1 Si at 2.33 Å, 1 Ge at 2.52 Å and 2 Ag at 2.65 Å", "Se3": "1 Si at 2.26 Å, 2 Ag at 2.62 and 2.72 Å and 1 Ge at 2.76 Å"}, "shortest_distances_of_other_pairs_Å": {"Ag–Ge": 3.8, "Ag–Si": 3.84, "Ge–Si": 3.89}, "lowest_mixture_of_other_formulas": [{"formula": "Ag8SiSe6", "space_group": "Pmn2_1", "share_of_atoms": 0.469, "formation_energy_eV_per_atom": -0.23, "structure_is_from": "Alexandria"}, {"formula": "SiSe2", "space_group": "P2_1/c", "share_of_atoms": 0.281, "formation_energy_eV_per_atom": -0.504, "structure_is_by_analogy": true}, {"formula": "GeSe", "space_group": "R-3m", "share_of_atoms": 0.25, "formation_energy_eV_per_atom": -0.242, "structure_is_from": "Alexandria"}], "energy_above_that_mixture_meV_per_atom": 54}, "structure": {"cell": {"a": 9.203, "b": 6.712, "c": 6.356}, "sites": [["Ag", "4b", 0.253, 0.2, 0], ["Ge", "2a", 0, 0.2827, 0.4635], ["Si", "2a", 0, 0.6548, 0.9952], ["Se", "2a", 0, 0.3349, 0.8665], ["Se", "2a", 0, 0.6455, 0.3615], ["Se", "4b", 0.2101, 0.8092, 0.9084]], "relaxed_in": "r²SCAN+rVV10", "before_relaxation": {"source": "a calculated one from the Alexandria database", "space_group": "Pmn2_1", "cell": {"a": 9.228, "b": 6.923, "c": 6.498}, "sites": [["Ag", "4b", 0.2482, 0.1962, 0], ["Ge", "2a", 0, 0.3032, 0.4618], ["Si", "2a", 0, 0.6635, 0.9921], ["Se", "2a", 0, 0.3492, 0.8654], ["Se", "2a", 0, 0.6595, 0.3549], ["Se", "4b", 0.2126, 0.8128, 0.904]]}}, "notes_on_the_results": {"notes": ["Through its 4 Se, Ag shares corners with 4 Ag (Ag–Se–Ag 102 to 124°), 4 Ge and 4 Si. Through its 4 Se, Ge shares corners with 8 Ag and 4 Si. Through its 4 Se, Si shares corners with 8 Ag and 4 Ge.", "The formation energy is relative to fcc Ag, diamond Ge, diamond Si and trigonal Se.", "The SiSe₂ in the mixture lies 15 meV per atom below a measured form, which is in space group Ibam (COD 2107125).", "The GeSe in the mixture lies 29 meV per atom below a measured form, which is in space group Pnma (COD 1528768).", "No moments survive from a start with parallel spins.", "The band gap is indirect, from a point near k = (0.46, 0.5, 0.03) to a point near k = (0, 0.5, 0.39). The least direct gap lies at the zone-boundary point k = (0, 0.5, 0). Here k is in the reciprocal axes of the conventional cell."], "on_the_method": {"known_error": "On compounds with a large volume per atom in our tests, it missed measured formation enthalpies by 0.06 eV per atom and volumes by 1.7% on average. Its competing phases and elements may have used any of our builds. Put on one zero, their energies agreed within 0.13 meV per atom in nine of ten, but about one magnetic run in fifty ended in another state."}}, "run_times": {"relaxation_and_ground_state": ["The learned potential PET-MAD, first guess at the structure, which DFT may not use (16 atoms): 15 s on 4 vCPUs (AMD EPYC).", "r²SCAN+rVV10 single point, 2 runs (16 atoms): 29 s (24 k-points, spin-polarised) and 29 s (96 k-points) on 4 vCPUs (AMD EPYC).", "r²SCAN+rVV10 relaxation (16 atoms, 24 k-points, 8 steps): 27 s on 16 vCPUs (AMD EPYC).", "r²SCAN+rVV10 single point with band energies, 3 runs (16 atoms, 24 k-points): from 17 s (bands at 52 k-points) to 26 s (bands at 87 k-points) on 16 vCPUs (AMD EPYC), summing to 60 s.", "Together these used 28 vCPU-minutes."]}}